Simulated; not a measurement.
{"material": "amorphous SiO₂/largely crystalline HfO₂ with an oxide layer of 75% Ce and 25% Ga", "family": "dipole layers between amorphous silica and largely crystalline hafnia", "design": {"dopant": "Ce", "codopant": "Ga", "share": 25}, "added_cations_1e14_per_cm2": {"Ce": 5.44, "Ga": 1.81}, "method": "Learned potentials made this structure. NEP89 quenched the two films, and PET-MAD relaxed them, and then, with every mass set to 25 u, melted the middle of the stack at 5000 K, held it at 3200 K for 4.5 ps, cooled it to 1400 K in 9 ps and then to 100 K, and relaxed it. r²SCAN at 500 eV (PAW, Γ point, dipole correction) then relaxed it for up to 12 steps, towards 0.12 eV/Å. Atoms tagged 0 stayed where the potentials put them, and those tagged 2 moved as one body. The undoped stacks' and crystalline oxides' values were calculated beforehand in the DFT code, with the same PAW files. A threshold shift is the vacuum step of a blank, which is the same stack with a layer of HfO₂, less this stack's.", "check_against_measurements": "This method missed its check: for six elements, differences between mean shifts were 0.32 V off, where 0.25 was allowed and predicting no change gives 0.44. That supports a large change's direction, and not its size. The other quantities are unchecked. No measured shift was compared for Ce. No measured shift was compared for Ga.", "limits": "There is no silicon channel, gate metal or fixed charge, and the layer was put at the interface by hand. The potentials have no explicit long-range electrostatics. PET-MAD's energies favour large dipoles more than r²SCAN's do, so it probably exaggerates differences between layers. The slab's free faces can set its gap. The melt's height is fixed by an assumed volume for each oxide, which the added thickness mostly repeats.", "note": "This is one small glass. Its step scatters from glass to glass by 0.6 to 1.2 V, depending on the layer, so only the mean of many is a prediction. A state's shares are as the DFT code divides it among the atoms, and another division would give other shares.", "zero_of_the_shifts": "The blank only adds HfO₂ to HfO₂, which should shift nothing, yet its vacuum step lies 0.26 ± 0.05 V from that of the stack with no layer, for an unknown cause. So the zero of these shifts is unsure by about that much, and those from the blank were mostly more negative than the measured ones.", "threshold_shift_of_all_cells_V": {"mean": -0.463, "standard_error": 0.065, "cells": 123, "mean_from_the_stack_with_no_layer": -0.201}, "r2SCAN": {"vacuum_step_hafnia_less_silica_eV": -1.171, "slab_gap_eV": 1.365, "highest_filled_state_shares": {"O": 0.91, "Si": 0.0, "Hf": 0.03, "Ga": 0.0, "Ce": 0.05}, "lowest_empty_state_shares": {"O": 0.04, "Si": 0.0, "Hf": 0.0, "Ga": 0.0, "Ce": 0.96}, "threshold_shift_V": -0.373, "largest_force_left_eV_per_angstrom": 0.087, "dopants": {"Ce": {"effective_coordination_number": 4.99, "oxygen_bond_angstrom": 2.235, "share_of_its_oxygens_on_Si": 0.38, "share_of_its_oxygens_on_Hf": 0.5}, "Ga": {"effective_coordination_number": 4.65, "oxygen_bond_angstrom": 1.903, "share_of_its_oxygens_on_Si": 0.6, "share_of_its_oxygens_on_Hf": 0.3}}, "Si_O_Si_bridges": 39, "oxygens_on_one_Si": 18, "O_O_bonds": 0}, "structure_from_the_learned_potentials": {"cell_angstrom": [10.5, 10.5, 29.0], "elements": "O Si Si Si O O O Si O O O O O O O Si O O Si Si O O Si O O Si O O Si O Si O Si O Si O O O Si O O O O O Si Si O O O Si O O O O Si O O Si O O O O O Si O Si O Si Si Si O O O O O Hf O Hf O O Hf Hf Hf Hf Hf O O O Hf O O O O Hf O Hf O O O O O O O O O O O O O Hf O Hf Hf O Hf Hf O O O O Hf Hf O O O Hf O O Hf O Hf Hf Hf O O O Hf O O O O Hf O O O O Ga O Ce O Ga O O O Ce O O O Ce O Ce O Ce O O Ce O", "tags": "11101010011010101100010010001110100001111110111101101010100001010011101011112111111121212122222122121222122212212221111121112221112222112212212111111111111111111111111", "positions_angstrom": [[4.594, 1.634, 16.86], [6.293, 9.972, 9.99], [1.299, 8.063, 11.338], [6.634, 8.382, 7.294], [7.458, 4.185, 10.967], [3.826, 2.789, 8.609], [7.469, 10.115, 11.069], [9.465, 2.589, 8.061], [0.504, 2.255, 7.598], [1.986, 1.864, 16.496], [2.354, 9.083, 10.596], [0.215, 10.23, 7.555], [4.982, 9.342, 10.742], [9.564, 5.928, 5.874], [5.819, 0.935, 9.412], [0.152, 10.073, 5.92], [3.748, 2.323, 14.472], [8.197, 6.461, 9.811], [8.408, 1.641, 5.625], [4.251, 2.934, 7.069], [5.741, 6.997, 7.296], [0.641, 5.172, 13.568], [5.97, 5.375, 7.216], [7.142, 5.053, 6.153], [5.678, 6.13, 10.812], [5.689, 0.572, 5.887], [8.088, 7.968, 6.75], [10.138, 7.206, 8.185], [10.43, 1.857, 10.685], [2.123, 6.67, 11.517], [6.953, 5.454, 10.067], [8.391, 1.663, 7.26], [4.61, 1.941, 9.783], [6.766, 9.087, 8.736], [2.854, 0.858, 5.932], [1.548, 0.157, 5.26], [4.211, 0.313, 5.217], [0.991, 0.965, 9.78], [9.832, 6.642, 9.696], [2.54, 5.205, 16.67], [3.496, 1.018, 10.56], [7.452, 7.636, 15.851], [0.795, 2.984, 11.462], [4.683, 4.481, 6.77], [7.714, 6.691, 14.515], [0.189, 6.122, 14.772], [9.31, 6.922, 14.267], [9.311, 2.396, 9.643], [3.076, 2.492, 6.007], [6.513, 3.224, 11.843], [5.044, 5.094, 15.307], [6.43, 4.784, 8.652], [10.399, 7.902, 10.559], [9.149, 4.119, 7.665], [6.263, 4.217, 14.726], [2.651, 0.53, 7.543], [4.434, 7.657, 16.635], [9.586, 7.378, 6.651], [9.504, 0.503, 5.226], [8.792, 3.213, 5.226], [6.974, 1.133, 5.036], [5.137, 2.897, 10.99], [6.045, 9.573, 6.381], [3.554, 9.968, 11.19], [5.433, 1.809, 6.923], [8.686, 4.574, 6.171], [9.657, 0.914, 11.728], [8.17, 0.523, 12.235], [3.426, 1.452, 15.747], [1.196, 0.878, 8.177], [7.259, 1.892, 12.314], [10.424, 8.464, 5.754], [8.422, 4.967, 19.633], [8.28, 10.275, 13.649], [10.418, 10.47, 18.604], [10.099, 3.778, 19.864], [10.15, 1.276, 22.149], [2.904, 4.546, 19.946], [4.911, 7.874, 20.384], [10.204, 2.694, 18.173], [1.454, 10.458, 17.369], [1.308, 3.721, 17.196], [9.945, 8.868, 19.812], [6.71, 8.905, 19.703], [6.65, 5.055, 23.537], [8.356, 10.268, 20.243], [4.901, 9.007, 23.902], [5.015, 2.451, 20.361], [4.901, 7.639, 22.431], [10.493, 5.239, 16.228], [3.145, 3.805, 21.951], [6.649, 6.523, 22.143], [10.153, 3.804, 21.954], [10.149, 5.054, 23.54], [3.147, 1.276, 22.146], [4.355, 1.379, 18.872], [4.897, 3.758, 23.902], [1.402, 9.004, 23.903], [0.938, 5.018, 18.822], [10.148, 6.524, 22.147], [6.299, 10.322, 15.702], [1.402, 3.757, 23.914], [1.399, 0.947, 23.964], [8.399, 0.95, 23.963], [1.172, 7.291, 15.394], [8.396, 6.202, 23.961], [6.656, 3.803, 21.954], [4.9, 0.948, 23.956], [4.907, 4.884, 19.719], [4.9, 2.389, 22.43], [6.657, 9.052, 21.948], [8.595, 1.043, 18.688], [1.399, 7.639, 22.429], [1.398, 6.2, 23.961], [8.4, 7.641, 22.429], [1.716, 9.725, 14.137], [8.391, 7.671, 20.262], [6.655, 4.629, 17.785], [8.441, 2.507, 20.242], [5.096, 10.058, 19.176], [10.15, 10.301, 23.534], [3.23, 8.674, 19.648], [6.625, 1.925, 18.392], [6.581, 2.756, 15.188], [3.151, 6.524, 22.147], [6.652, 10.304, 23.533], [10.152, 9.053, 21.947], [10.133, 7.527, 18.163], [6.628, 3.755, 19.65], [2.986, 6.544, 18.946], [1.399, 2.392, 22.438], [8.402, 2.393, 22.436], [3.149, 10.3, 23.533], [8.405, 3.758, 23.913], [7.625, 5.118, 14.9], [1.346, 8.168, 20.332], [3.148, 5.053, 23.538], [6.653, 1.275, 22.144], [6.475, 7.247, 18.438], [4.901, 6.201, 23.964], [8.403, 9.007, 23.904], [1.417, 6.784, 17.406], [3.149, 9.052, 21.946], [8.455, 1.178, 16.616], [1.425, 3.045, 20.433], [3.377, 10.284, 12.765], [1.115, 5.026, 11.766], [3.079, 3.317, 18.413], [8.551, 9.748, 15.743], [2.172, 8.657, 17.759], [6.541, 1.544, 16.471], [5.928, 4.121, 13.085], [0.389, 9.926, 15.726], [0.055, 5.322, 10.268], [8.204, 6.353, 17.939], [2.929, 4.356, 12.224], [6.479, 7.15, 13.569], [3.74, 7.729, 13.666], [4.719, 5.716, 17.454], [7.918, 9.532, 17.999], [5.176, 8.611, 15.024], [3.169, 10.324, 15.625], [2.662, 2.261, 12.618], [2.679, 0.286, 19.039], [1.315, 1.078, 13.676], [4.362, 6.126, 12.506], [0.886, 8.69, 12.757]]}, "structure_after_r2SCAN": {"cell_angstrom": [10.5, 10.5, 29.0], "elements": "O Si Si Si O O O Si O O O O O O O Si O O Si Si O O Si O O Si O O Si O Si O Si O Si O O O Si O O O O O Si Si O O O Si O O O O Si O O Si O O O O O Si O Si O Si Si Si O O O O O Hf O Hf O O Hf Hf Hf Hf Hf O O O Hf O O O O Hf O Hf O O O O O O O O O O O O O Hf O Hf Hf O Hf Hf O O O O Hf Hf O O O Hf O O Hf O Hf Hf Hf O O O Hf O O O O Hf O O O O Ga O Ce O Ga O O O Ce O O O Ce O Ce O Ce O O Ce O", "tags": "11101010011010101100010010001110100001111110111101101010100001010011101011112111111121212122222122121222122212212221111121112221112222112212212111111111111111111111111", "positions_angstrom": [[4.657, 1.913, 16.727], [6.324, 9.994, 9.966], [1.327, 8.12, 11.275], [6.634, 8.382, 7.294], [7.487, 4.177, 10.916], [3.826, 2.789, 8.609], [7.509, 10.154, 11.025], [9.465, 2.589, 8.061], [0.504, 2.255, 7.598], [2.081, 2.15, 16.288], [2.397, 9.119, 10.53], [0.215, 10.23, 7.555], [5.029, 9.339, 10.715], [9.564, 5.928, 5.874], [5.847, 0.953, 9.39], [0.152, 10.073, 5.92], [3.9, 2.431, 14.272], [8.186, 6.484, 9.819], [8.408, 1.641, 5.625], [4.251, 2.934, 7.069], [5.741, 6.997, 7.296], [0.623, 5.413, 13.508], [5.97, 5.375, 7.216], [7.142, 5.053, 6.153], [5.669, 6.103, 10.851], [5.689, 0.572, 5.887], [8.088, 7.968, 6.75], [10.138, 7.206, 8.185], [10.424, 1.882, 10.687], [2.162, 6.736, 11.482], [6.944, 5.464, 10.065], [8.391, 1.663, 7.26], [4.634, 1.946, 9.76], [6.766, 9.087, 8.736], [2.854, 0.858, 5.932], [1.548, 0.157, 5.26], [4.211, 0.313, 5.217], [0.996, 0.988, 9.79], [9.82, 6.665, 9.693], [2.622, 5.508, 16.527], [3.528, 1.006, 10.519], [7.46, 7.854, 15.739], [0.768, 3.03, 11.459], [4.683, 4.481, 6.77], [7.77, 6.992, 14.36], [0.231, 6.428, 14.673], [9.375, 7.279, 14.211], [9.304, 2.392, 9.64], [3.076, 2.492, 6.007], [6.512, 3.254, 11.794], [5.109, 5.432, 15.038], [6.43, 4.784, 8.652], [10.411, 7.93, 10.54], [9.149, 4.119, 7.665], [6.335, 4.49, 14.572], [2.651, 0.53, 7.543], [4.547, 8.011, 16.395], [9.586, 7.378, 6.651], [9.504, 0.503, 5.226], [8.792, 3.213, 5.226], [6.974, 1.133, 5.036], [5.133, 2.92, 10.958], [6.045, 9.573, 6.381], [3.609, 9.968, 11.154], [5.433, 1.809, 6.923], [8.686, 4.574, 6.171], [9.657, 0.965, 11.761], [8.159, 0.562, 12.208], [3.524, 1.657, 15.59], [1.196, 0.878, 8.177], [7.224, 1.915, 12.31], [10.424, 8.464, 5.754], [8.497, 5.295, 19.495], [8.185, 10.277, 13.606], [10.484, 10.786, 18.43], [10.185, 4.108, 19.713], [10.208, 1.631, 21.99], [2.992, 4.87, 19.787], [4.962, 8.214, 20.226], [10.3, 3.01, 18.02], [1.538, 10.765, 17.214], [1.441, 3.996, 17.061], [10.001, 9.206, 19.657], [6.748, 9.229, 19.563], [6.708, 5.41, 23.378], [8.419, 10.611, 20.074], [4.959, 9.362, 23.742], [5.068, 2.801, 20.197], [4.96, 7.994, 22.272], [10.545, 5.638, 16.157], [3.204, 4.16, 21.792], [6.708, 6.878, 21.984], [10.211, 4.159, 21.795], [10.208, 5.409, 23.381], [3.206, 1.63, 21.987], [4.403, 1.705, 18.731], [4.955, 4.113, 23.743], [1.461, 9.359, 23.744], [1.028, 5.346, 18.684], [10.207, 6.878, 21.988], [6.356, 10.584, 15.636], [1.46, 4.112, 23.755], [1.457, 1.302, 23.805], [8.458, 1.305, 23.804], [1.281, 7.604, 15.215], [8.454, 6.557, 23.802], [6.715, 4.158, 21.795], [4.959, 1.303, 23.797], [4.972, 5.2, 19.498], [4.958, 2.744, 22.271], [6.715, 9.407, 21.789], [8.7, 1.394, 18.546], [1.457, 7.994, 22.269], [1.457, 6.555, 23.802], [8.459, 7.996, 22.27], [1.894, 9.559, 14.141], [8.452, 8.004, 20.099], [6.755, 4.995, 17.619], [8.527, 2.843, 20.08], [5.172, 10.4, 19.031], [10.208, 10.656, 23.375], [3.281, 9.03, 19.504], [6.713, 2.258, 18.256], [6.679, 3.107, 15.196], [3.21, 6.879, 21.988], [6.71, 10.659, 23.374], [10.21, 9.408, 21.788], [10.205, 7.874, 18.002], [6.7, 4.085, 19.474], [3.069, 6.863, 18.776], [1.457, 2.746, 22.278], [8.46, 2.748, 22.276], [3.207, 10.655, 23.374], [8.463, 4.113, 23.753], [7.702, 5.396, 14.611], [1.404, 8.496, 20.168], [3.207, 5.408, 23.379], [6.712, 1.63, 21.984], [6.516, 7.58, 18.296], [4.96, 6.556, 23.805], [8.461, 9.362, 23.745], [1.496, 7.085, 17.308], [3.207, 9.407, 21.787], [8.538, 1.439, 16.475], [1.491, 3.368, 20.276], [3.524, 10.254, 12.739], [1.136, 5.084, 11.737], [3.105, 3.577, 18.276], [8.678, 9.942, 15.715], [2.255, 8.961, 17.606], [6.62, 1.798, 16.364], [5.942, 4.212, 12.984], [0.488, 10.099, 15.632], [0.063, 5.356, 10.258], [8.296, 6.687, 17.832], [2.907, 4.426, 12.245], [6.564, 7.487, 13.396], [3.692, 7.888, 13.679], [4.842, 6.151, 17.271], [8.01, 9.784, 17.866], [5.318, 8.971, 14.727], [3.271, 10.535, 15.548], [2.65, 2.237, 12.526], [2.741, 0.59, 18.903], [1.481, 1.01, 13.598], [4.303, 6.161, 12.55], [0.937, 8.798, 12.675]]}, "run_times": ["melt and quench of 2 cells with the learned potential PET-MAD, 64 runs (167 atoms): 2,063 to 5,001 s each on 4 vCPUs (AMD EPYC, Intel Xeon).", "r²SCAN relaxation, 128 runs (167 atoms): 434 to 13,799 s each on 16 vCPUs (AMD EPYC, Intel Xeon).", "HSE06 single point, 4 runs (167 atoms): 563 to 1,136 s each on 16 vCPUs (AMD EPYC, Intel Xeon)."]}